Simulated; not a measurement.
{"formula": "TbMn2Ge2", "space_group": "I4/mmm", "property": "electric field gradients and quadrupole couplings", "method": {"name": "r²SCAN", "program": "our DFT code", "known_error": "In our tests on 74 crystals, none a known magnet or with a U, 83 quadrupole couplings lay typically 10% from the measured ones, but small ones can be far off, and in four salts with nearly degenerate d orbitals Fe's Mössbauer splittings were mostly 1.6 to 3 times too large."}, "notes": ["The gradients are for atoms at rest. Vzz is the tensor's principal value of largest size. A coupling is the size of eQVzz/h, for the isotope's tabulated quadrupole moment Q (Stone, IAEA, INDC(NDS)-0833, 2021).", "In our tests on five metals of lanthanides with 4f in the core, each relaxed in both codes, our DFT code's and VASP's gradients at atoms other than the lanthanide and Pt differed by up to a quarter, and small ones and their asymmetries by more.", "Any hyperfine field from the 4f moments of Tb is left out.", "The remaining notes are on the crystal's structure and ground state.", "Tb is calculated as trivalent, with its 4f electrons held in the core, so their moment and levels are left out. Its PAW file is pslibrary's, regenerated with an added f projector that was set by agreement with VASP.", "r²SCAN can give a metal moments that are too large, or that the real one lacks, and can choose the wrong order.", "r²SCAN's large moments on Mn made several metals' volumes over 5% too large in our tests."], "caution": "Some of these results are doubtful; see the notes after them.", "structure": {"cell": {"a": 4.081, "c": 10.872}, "sites": [["Tb", "2a", 0, 0, 0], ["Mn", "4d", 0, 0.5, 0.25], ["Ge", "4e", 0, 0, 0.3843]], "relaxed_in": "r²SCAN", "starting_structure": "a calculated one from the Materials Project"}, "values": {"sites": {"Tb": {"Vzz_1e21_V_per_m2": null}, "Mn": {"Vzz_1e21_V_per_m2": 0.14, "asymmetry": 0.98, "isotope": "55Mn", "quadrupole_coupling_size_MHz": 1.1, "highest_NQR_line_MHz": 0.292}, "Ge": {"Vzz_1e21_V_per_m2": 9.32, "asymmetry": 0.0, "isotope": "73Ge", "quadrupole_coupling_size_MHz": 44.2, "highest_NQR_line_MHz": 7.36}}}, "ground_state": {"method": "r²SCAN", "program": "our DFT code", "energy_above_hull_meV_per_atom": 0, "magnetic_order_without_4f_moments": "antiferromagnetic"}, "notes_on_the_results": {"notes": ["In 10²¹ V/m², Vzz comes out as −2.65 (asymmetry 0.00) at Tb. That isn't given as a value, since the 4f electrons are frozen as a round shell, which leaves out their own gradient.", "By Löwdin's projections, Mn's d orbitals hold 5.63 electrons, and dxy + dx²−y² − (dxz + dyz)/2 − dz² is +0.02, with z along the axis of Vzz. These counts move charge from anions to cations, so they compare only between sites with like neighbours, and to about 0.03 electron. A positive imbalance makes Vzz more positive, but uneven p orbitals, which aren't counted, often outweigh it.", "At Ge, a coarser mesh of k-points may change the gradient by up to a quarter, or by 0.04 × 10²¹ V/m² where it is small.", "The gradients are those of the magnetic state, whose order, uneven filling of the orbitals or slight distortion can give a site a gradient or an asymmetry that the structure's symmetry forbids. Where it makes a site's atoms differ, the largest is given. Vzz runs from −2.65 to −1.87 at Tb and from +8.69 to +9.32 at Ge. An NQR line leaves out the hyperfine field of that order, which would split it.", "Where the asymmetry is near 1, Vzz's sign and axis say little.", "The remaining notes are on the crystal's structure and ground state.", "In its magnetic order, a distortion shifts atoms by up to 0.03 Å, which is averaged out in the structure that is given."]}, "run_times": {"this_property": ["Our DFT code, r²SCAN single point with electric field gradients, 2 runs (20 atoms, spin-polarised): 28 s (288 k-points) and 31 s (484 k-points) on 16 vCPUs (AMD EPYC).", "Our DFT code, r²SCAN single point (20 atoms, 288 k-points, spin-polarised): 32 s on 16 vCPUs (AMD EPYC).", "Together these used 24 vCPU-minutes."]}}